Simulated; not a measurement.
{"material": "amorphous C₅₀Si₃₀H₁₄B₆ at 2.181 g/cm³", "nominal_atomic_percent": {"B": 6.0, "C": 50.0, "H": 14.0, "Si": 30.0}, "how_its_cells_were_made": "Learned potentials (NEPs) cooled 6 melts of about 110 atoms (starting temperature 3500 to 3900 K) at 7.6 to 34 K/ps, at the stated density. Of several coolings of each, the amorphous one of lowest energy was annealed by the learned potential PET-MAD. The amorphous ones were 6 from the NEP fitted to PBEsol. VASP, in r²SCAN+rVV10 without spin, then relaxed each glass's atoms at 0 K. Springs hindered gas molecules from forming while it was hot. The density is an input. So fast a quench leaves far more dangling bonds than a real film has, and the composition may really crystallise or unmix.", "cells": 6, "density": {"method": "It's an input.", "g_per_cm3": 2.18}, "pressure": {"method": "The static pressure at that density, in r²SCAN+rVV10 by our DFT code.", "known_error": "It was within 1.5 GPa of VASP's in 19 films. It depends on the quench, and isn't a prediction of a deposited film's stress.", "gpa": -4.6}, "thermal_conductivity": {"method": "Calculated by the harmonic theory of Allen and Feldman, in r²SCAN+rVV10 without spin, by our plane-wave PAW DFT code. That relaxed each cell's atoms again at its volume, to 0.003 eV/Å, and found its force constants by perturbation theory, at 500 eV and the k-point (¼, ¼, ¼). They were interpolated to 4×4×4 wavevectors, with the long-ranged forces of the Born charges. Those forces are left out in cells 1, 2, 4 and 5, where the filled and empty levels at that k-point, which may be a defect's, lie within 0.5 eV, and the levels there are smeared by 0.05 eV. A mode's diffusivity sums its couplings to the others by the heat flux, and we gave that sum's delta function a Gaussian's standard deviation of 1.8 to 1.9 meV, which is four spacings of the lower half of the modes. The modes have Bose–Einstein statistics, and the structure is frozen at every temperature. Anharmonicity, the long free paths of sound waves, any electrons' heat and a film's interfaces are left out.", "known_error": "It failed its check, and can read far too low. For 17 films of silicon nitride, silicon and carbon at room temperature, it gave a median 0.7 of the measured value, and 0.4 to 1.0 for eight in ten. It told them apart no better than one constant does. Hydrogenated silicon came out at a third of the measured value, and a bulk diamond-like carbon at under a tenth. Three carbon films read 0.8 to 1.5 at room temperature, and 0.4 to 0.9 at 100 K.", "numerical_tests": "In tests on ten networks' cells, more k-points moved the value at 300 K by 1% or less, and the Born charges' forces by up to 3%. Twice the atoms raised silicon's by 11%. VASP's force constants, with our own sum, agreed within about 1% in one cell.", "cautions": ["Some of these results are doubtful; see the notes after them."], "at_300_k_w_per_m_k": 0.931, "its_standard_error_over_the_cells": 0.02, "by_cell_at_300_k_w_per_m_k": {"1": 0.921, "2": 0.851, "3": 0.924, "4": 0.957, "5": 0.954, "6": 0.98}, "thermal_diffusivity_at_300_k_mm2_per_s": 0.515, "by_temperature_w_per_m_k": {"100 K": 0.381, "150 K": 0.593, "200 K": 0.747, "250 K": 0.855, "300 K": 0.931, "400 K": 1.03, "500 K": 1.08, "600 K": 1.11}, "notes_on_the_results": {"cautions": ["In cell 6, halving or doubling the Gaussian changes the value at 300 K by 11%.", "In every cell, halving or doubling the Gaussian changes the value at 100 K by 13 to 24%."]}}, "minimum_thermal_conductivity": {"method": "Cahill and Pohl's formula, for comparison, with the speeds of sound from Voigt's averages of VASP's r²SCAN+rVV10 elastic constants. For those a learned potential proposed how the ions follow a strain.", "known_error": "For 17 films, the value at 300 K was a median 0.75 of the measured one, and 0.55 to 1.5 for eight in ten. It told them apart no better than one constant does.", "longitudinal_and_transverse_speeds_km_per_s": [9.26, 5.69], "at_300_k_w_per_m_k": 1.5, "at_high_temperature_w_per_m_k": 2.2}, "thermodynamics": {"method": "Our harmonic sums over the same r²SCAN+rVV10 modes of our DFT code, at constant volume.", "known_error": "They weren't checked against measurements. They leave out anharmonicity, expansion, the glass transition and the configurational entropy.", "heat_capacity_j_per_g_k": {"100 K": 0.179, "150 K": 0.357, "200 K": 0.533, "250 K": 0.692, "300 K": 0.83, "400 K": 1.04, "500 K": 1.18, "600 K": 1.28}, "vibrational_entropy_at_300_k_j_per_k_and_mole_of_atoms": 8.92, "zero_point_energy_mev_per_atom": 136.0}, "vibrations": {"method": "Our sums over the same harmonic r²SCAN+rVV10 modes and Allen–Feldman diffusivities of our DFT code, with the cells pooled. A participation ratio is 1 where all atoms share a mode's energy equally.", "known_error": "They weren't checked against measurements. In four cells of various glasses, VASP's wavenumbers agreed within about 5 cm⁻¹ (root mean square). So small a cell describes the lowest band poorly, and overstates a localised mode's participation ratio.", "columns": ["per cent of the modes", "their mean diffusivity in mm²/s", "per cent of the conductivity at 300 K", "their mean participation ratio at Γ", "per cent of the infrared intensity at Γ, by the Born charges of cells 3 and 6"], "by_wavenumber_per_cm": {"0 to 200": [5.9, 1.439, 31.7, 0.34, 0.4], "200 to 400": [21.9, 0.634, 45.0, 0.37, 4.6], "400 to 600": [19.6, 0.358, 17.5, 0.37, 14.9], "600 to 800": [20.3, 0.138, 4.7, 0.25, 31.9], "800 to 1000": [16.2, 0.065, 1.1, 0.12, 25.5], "1000 to 1200": [7.3, 0.024, 0.1, 0.05, 12.6], "1200 to 1400": [2.8, 0.008, 0.0, 0.03, 3.9], "1400 to 1600": [1.2, 0.001, 0.0, 0.02, 1.7], "1600 to 1800": [0.2, 0.008, 0.0, 0.02, 3.4], "2000 to 2200": [0.4, 0.002, 0.0, 0.01, 0.4], "2200 to 2400": [0.1, 0.012, 0.0, 0.02, 0.0], "2400 to 2600": [0.1, 0.0, 0.0, 0.01, 0.0], "2800 to 3000": [2.2, 0.0, 0.0, 0.01, 0.3], "3000 to 3200": [2.0, 0.001, 0.0, 0.01, 0.2]}}, "run_times": ["r²SCAN+rVV10 relaxation, perturbation theory and Allen–Feldman sums in our DFT code, 4 runs (110 atoms): 408 to 608 s each on 16 vCPUs (AMD EPYC).", "r²SCAN+rVV10 relaxation, perturbation theory with a field and Allen–Feldman sums in our DFT code, 2 runs (110 atoms): 644 to 665 s each on 16 vCPUs (AMD EPYC)."]}